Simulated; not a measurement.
{"material": "amorphous Ga₀.₆Zr₀.₄O₁.₇ on Si₃Ge", "family": "amorphous insulators on silicon, germanium and other cubic channels", "design": {"channel": "Si3Ge", "host": "Ga", "guest": "Zr", "share": 0.4, "nitrogen": 0}, "what": "one periodic stack of amorphous Ga₀.₆Zr₀.₄O₁.₇ and Si₃Ge(001), with two interfaces", "formula": "Ga28Zr19Ge24O96Si64", "method": "A stack is periodic, with two abrupt interfaces on Si₃Ge(001), and has no native oxide, interlayer, hydrogen or fixed charge. The insulator has just enough extra anions to take the electrons of the faces' cut bonds. The channel is an unstrained, ordered cell of eight atoms, and not a random alloy. The insulator was melted and quenched between the faces by the learned potential PET-MAD, with every mass set to 25 u, under restraints that keep the channel whole, its back bonds free of anions, the anions apart and the film unpolarised. Then r²SCAN relaxed it for up to about eight steps at one k-point, with the channel's inner planes held, and lined up the two sides by the potentials at their atoms. The insulator's edges are medians over 6 cells of the glass alone, which PET-MAD quenched and r²SCAN relaxed. They are from PBE0 with 1/ε∞ of exact exchange, in one snapshot of PET-MAD's zero-point and 300 K vibrations. The channel's edges are HSE06's at r²SCAN's lattice, with the valence edge raised as spin–orbit coupling raises r²SCAN's. The code is our DFT code, but for the channel's lattice and spin–orbit shift and the glass's ε∞, which are VASP's.", "check_against_measurements": {"summary": "This method failed its check, against internal photoemission from one group on 12 channels and photoemission from seven groups on silicon. Between channels, a change in the insulator's conduction edge over the channel's valence edge was 0.68 eV off (root mean square), where 0.5 was allowed and predicting no change gives 0.70. A change of insulator was 0.69 eV off for electrons, against 0.64, and 0.87 for holes, against 0.92. Without silica, both were about twice as far off as predicting no change. Against internal photoemission, the conduction edges of insulators other than silica lay 0.5 eV too low on silicon, on average, and 0.5 eV too high on germanium. Barriers for holes were 0.7 eV too high on average, and Al₂O₃'s and HfO₂'s on silicon 0.9 to 2.3 eV too high. Nine of the alloy channels weren't compared, SiGe among them. The channel's gap, which the barrier for electrons subtracts, is unchecked, as are the density, the permittivity and the bonds.", "properties": {}}, "caveats": ["The potential feels no long-range field, and it sets where the ions near the interface end up, and so the interface's dipole. Melting eight pairs again in r²SCAN moved their mean barriers by up to 0.7 eV, and the standard errors leave that out.", "A stack has a gap if r²SCAN gives it over 0.3 eV at its one k-point. The others are averaged in, and the mean is unsound if they are the majority.", "By our own rule, a cell is partly crystallised if its cations' strongest Bragg peak is over half a perfect crystal's. Glassy ones have 0.15 to 0.4 of it, and some lie between.", "The hybrid's gaps of these glasses can miss those of real films by about 2 eV either way. Silica's is 9.9 eV against a measured 8.9 (Afanas'ev and Stesmans, 2000)."], "this_stack": {"electron_barrier_ev": 1.017, "hole_barrier_ev": 3.357, "r2scan_gap_at_one_k_point_ev": 1.116}, "mean_of_all_stacks": {"electron_barrier_ev": 0.639, "hole_barrier_ev": 3.735, "percent_with_a_gap": 90.0}, "partly_crystallised": false, "strongest_bragg_peak_of_the_cations": 0.259, "mean_atom_of_the_channel_faces": {"bonds_to_insulator_anions": 2.0, "bonds_to_insulator_cations": 0.0, "bonds_along_the_face": 0.0, "share_with_under_four_bonds": 0.0}, "largest_force_left_ev_angstrom": 0.105, "quench_ps": 14.1, "structure_from_learned_potential": {"lattice_angstrom": [[10.99, 0.0, 0.0], [0.0, 10.99, 0.0], [0.0, 0.0, 32.443]], "sites_fractional": [["Si", 0.9715, 0.9794, 0.4256], ["Si", 0.2826, 0.2605, 0.4207], ["Si", 0.9789, 0.4792, 0.4265], ["Si", 0.2854, 0.7705, 0.4269], ["Si", 0.4796, 0.988, 0.4247], ["Si", 0.7763, 0.2666, 0.4253], ["Si", 0.465, 0.4821, 0.4253], ["Si", 0.7722, 0.7712, 0.4257], ["Ge", 0.1233, 0.3684, 0.3849], ["Si", 0.3857, 0.1258, 0.3783], ["Ge", 0.1261, 0.8707, 0.3874], ["Si", 0.3764, 0.6285, 0.381], ["Ge", 0.6218, 0.3741, 0.3869], ["Si", 0.8769, 0.1253, 0.3814], ["Ge", 0.6249, 0.8743, 0.3845], ["Si", 0.881, 0.6286, 0.3844], ["Si", 0.0016, 0.2484, 0.3391], ["Ge", 0.2478, 0.9999, 0.34], ["Si", 0.003, 0.7498, 0.3405], ["Ge", 0.2464, 0.5, 0.3399], ["Si", 0.5062, 0.2528, 0.3384], ["Ge", 0.7478, 0.001, 0.3393], ["Si", 0.503, 0.7502, 0.3393], ["Ge", 0.7502, 0.503, 0.3415], ["Si", 0.1236, 0.1264, 0.2964], ["Si", 0.3764, 0.3736, 0.2964], ["Si", 0.1236, 0.6264, 0.2964], ["Si", 0.3764, 0.8736, 0.2964], ["Si", 0.6236, 0.1264, 0.2964], ["Si", 0.8764, 0.3736, 0.2964], ["Si", 0.6236, 0.6264, 0.2964], ["Si", 0.8764, 0.8736, 0.2964], ["Si", 0.9986, 0.0014, 0.255], ["Si", 0.2514, 0.2486, 0.255], ["Si", 0.9986, 0.5014, 0.255], ["Si", 0.2514, 0.7486, 0.255], ["Si", 0.4986, 0.0014, 0.255], ["Si", 0.7514, 0.2486, 0.255], ["Si", 0.4986, 0.5014, 0.255], ["Si", 0.7514, 0.7486, 0.255], ["Ge", 0.1236, 0.3736, 0.2127], ["Si", 0.3764, 0.1264, 0.2127], ["Ge", 0.1236, 0.8736, 0.2127], ["Si", 0.3764, 0.6264, 0.2127], ["Ge", 0.6236, 0.3736, 0.2127], ["Si", 0.8764, 0.1264, 0.2127], ["Ge", 0.6236, 0.8736, 0.2127], ["Si", 0.8764, 0.6264, 0.2127], ["Si", 0.9986, 0.2486, 0.1694], ["Ge", 0.2514, 0.0014, 0.1694], ["Si", 0.9986, 0.7486, 0.1694], ["Ge", 0.2514, 0.5014, 0.1694], ["Si", 0.4986, 0.2486, 0.1694], ["Ge", 0.7514, 0.0014, 0.1694], ["Si", 0.4986, 0.7486, 0.1694], ["Ge", 0.7514, 0.5014, 0.1694], ["Si", 0.1236, 0.1264, 0.127], ["Si", 0.3764, 0.3736, 0.127], ["Si", 0.1236, 0.6264, 0.127], ["Si", 0.3764, 0.8736, 0.127], ["Si", 0.6236, 0.1264, 0.127], ["Si", 0.8764, 0.3736, 0.127], ["Si", 0.6236, 0.6264, 0.127], ["Si", 0.8764, 0.8736, 0.127], ["Si", 0.9914, 0.0048, 0.0855], ["Si", 0.2513, 0.2482, 0.0863], ["Si", 0.0057, 0.4973, 0.0844], ["Si", 0.2503, 0.7476, 0.0843], ["Si", 0.5024, 0.9949, 0.086], ["Si", 0.7563, 0.2487, 0.0857], ["Si", 0.5048, 0.4998, 0.0865], ["Si", 0.7546, 0.7523, 0.0837], ["Ge", 0.1312, 0.368, 0.0402], ["Si", 0.3771, 0.1207, 0.0471], ["Ge", 0.1079, 0.8704, 0.0452], ["Si", 0.3859, 0.6232, 0.044], ["Ge", 0.6348, 0.3759, 0.0444], ["Si", 0.8772, 0.1331, 0.0402], ["Ge", 0.6258, 0.8787, 0.0392], ["Si", 0.8909, 0.631, 0.0438], ["Si", 0.0294, 0.2235, 0.9976], ["Ge", 0.2302, 0.0077, 0.006], ["Si", 0.0151, 0.7375, 0.9958], ["Ge", 0.3026, 0.4617, 0.0], ["Si", 0.5018, 0.247, 0.0087], ["Ge", 0.7143, 0.0472, 0.996], ["Si", 0.5283, 0.723, 0.0002], ["Ge", 0.7556, 0.5194, 0.0008], ["O", 0.5451, 0.7231, 0.8284], ["Zr", 0.5329, 0.3223, 0.6126], ["Zr", 0.5276, 0.9726, 0.6096], ["O", 0.9073, 0.1165, 0.5483], ["O", 0.1593, 0.1174, 0.6404], ["Zr", 0.0235, 0.8402, 0.8699], ["Ga", 0.6799, 0.0511, 0.7687], ["Ga", 0.8159, 0.0501, 0.6807], ["O", 0.3394, 0.8608, 0.8133], ["O", 0.4863, 0.5449, 0.4715], ["O", 0.3797, 0.6565, 0.8878], ["O", 0.8536, 0.1471, 0.6345], ["O", 0.5341, 0.4164, 0.8161], ["O", 0.5978, 0.3376, 0.6728], ["O", 0.4078, 0.3402, 0.9863], ["Zr", 0.2876, 0.4792, 0.8836], ["O", 0.8539, 0.4649, 0.7115], ["Ga", 0.8405, 0.758, 0.6822], ["Zr", 0.0015, 0.344, 0.8982], ["O", 0.2027, 0.155, 0.7227], ["O", 0.8901, 0.1906, 0.8779], ["O", 0.6911, 0.2873, 0.5703], ["Ga", 0.3526, 0.7854, 0.6348], ["O", 0.8738, 0.9425, 0.8629], ["Zr", 0.005, 0.5305, 0.6659], ["Ga", 0.4347, 0.6379, 0.708], ["O", 0.229, 0.0607, 0.7996], ["O", 0.5488, 0.1338, 0.6388], ["O", 0.6612, 0.041, 0.5687], ["Ga", 0.4684, 0.9758, 0.832], ["O", 0.3644, 0.539, 0.7492], ["O", 0.345, 0.3265, 0.6279], ["Ga", 0.1574, 0.7358, 0.7136], ["O", 0.5928, 0.1555, 0.9837], ["O", 0.9998, 0.1155, 0.7965], ["Zr", 0.2848, 0.7146, 0.9431], ["O", 0.4457, 0.1417, 0.8229], ["O", 0.0043, 0.7279, 0.6912], ["O", 0.8696, 0.878, 0.4402], ["O", 0.1699, 0.3315, 0.5707], ["O", 0.8285, 0.5179, 0.9519], ["Ga", 0.9176, 0.4213, 0.7595], ["Ga", 0.608, 0.6362, 0.4992], ["Zr", 0.6593, 0.77, 0.7733], ["O", 0.8661, 0.4267, 0.8635], ["O", 0.057, 0.3322, 0.7583], ["O", 0.9296, 0.6794, 0.8762], ["O", 0.4813, 0.6937, 0.5326], ["O", 0.1454, 0.6794, 0.9828], ["O", 0.2681, 0.5397, 0.8242], ["O", 0.7634, 0.1107, 0.8131], ["Ga", 0.8956, 0.5697, 0.835], ["O", 0.711, 0.7107, 0.4658], ["O", 0.0391, 0.2691, 0.4969], ["O", 0.2076, 0.7155, 0.7692], ["O", 0.6153, 0.9431, 0.8656], ["O", 0.788, 0.3571, 0.7894], ["O", 0.3791, 0.8833, 0.4368], ["O", 0.3511, 0.6564, 0.6006], ["Ga", 0.0543, 0.1693, 0.7455], ["O", 0.3051, 0.7199, 0.684], ["Zr", 0.5422, 0.6221, 0.5935], ["O", 0.2359, 0.5272, 0.5341], ["O", 0.7556, 0.0211, 0.9446], ["Ga", 0.1228, 0.1315, 0.8375], ["O", 0.6542, 0.2339, 0.8718], ["O", 0.1332, 0.2782, 0.8611], ["O", 0.4116, 0.0808, 0.708], ["O", 0.7574, 0.2023, 0.4711], ["Zr", 0.271, 0.4799, 0.5973], ["O", 0.6928, 0.1041, 0.7155], ["O", 0.4394, 0.2104, 0.5639], ["O", 0.1892, 0.911, 0.7221], ["O", 0.5251, 0.5895, 0.6646], ["O", 0.0464, 0.8711, 0.8104], ["O", 0.667, 0.4787, 0.6166], ["Zr", 0.6921, 0.5108, 0.6824], ["Zr", 0.5387, 0.7784, 0.8892], ["Zr", 0.2585, 0.184, 0.5898], ["O", 0.5255, 0.0494, 0.4675], ["O", 0.9581, 0.1166, 0.7033], ["Ga", 0.8978, 0.9847, 0.806], ["O", 0.3099, 0.53, 0.9499], ["O", 0.46, 0.466, 0.5788], ["Zr", 0.0668, 0.4318, 0.5246], ["O", 0.6802, 0.5769, 0.5459], ["O", 0.0025, 0.5336, 0.7937], ["O", 0.4655, 0.7658, 0.9566], ["O", 0.1193, 0.0165, 0.8804], ["O", 0.633, 0.625, 0.9911], ["Ga", 0.7952, 0.274, 0.8394], ["O", 0.6006, 0.4934, 0.741], ["O", 0.1293, 0.1205, 0.985], ["O", 0.9803, 0.288, 0.9571], ["O", 0.0326, 0.518, 0.4709], ["O", 0.303, 0.3316, 0.7746], ["O", 0.6899, 0.722, 0.91], ["O", 0.3929, 0.3392, 0.8858], ["Ga", 0.8997, 0.1663, 0.4969], ["O", 0.7557, 0.6196, 0.8061], ["O", 0.0101, 0.0503, 0.4693], ["O", 0.7877, 0.901, 0.6623], ["Ga", 0.4628, 0.4015, 0.7615], ["Zr", 0.5322, 0.0968, 0.5268], ["O", 0.1153, 0.4837, 0.9024], ["Ga", 0.5042, 0.277, 0.851], ["O", 0.3407, 0.9526, 0.6369], ["Ga", 0.1441, 0.1323, 0.4953], ["O", 0.3677, 0.3746, 0.437], ["O", 0.2683, 0.9226, 0.9605], ["Ga", 0.198, 0.8949, 0.7809], ["O", 0.8316, 0.6127, 0.6509], ["Ga", 0.7608, 0.4455, 0.5689], ["Ga", 0.787, 0.1489, 0.5827], ["O", 0.1293, 0.5586, 0.6226], ["Ga", 0.6732, 0.4804, 0.7916], ["O", 0.1315, 0.5449, 0.714], ["Ga", 0.0121, 0.1943, 0.6535], ["O", 0.4468, 0.97, 0.5549], ["O", 0.2607, 0.1741, 0.4602], ["O", 0.9192, 0.4483, 0.5566], ["O", 0.4891, 0.7326, 0.7512], ["O", 0.8687, 0.3804, 0.4351], ["Ga", 0.2547, 0.9555, 0.9043], ["O", 0.5316, 0.7968, 0.623], ["O", 0.7226, 0.7004, 0.72], ["Zr", 0.3758, 0.6843, 0.8021], ["O", 0.4069, 0.9354, 0.8872], ["Zr", 0.1797, 0.4811, 0.769], ["Zr", 0.744, 0.0625, 0.8858], ["Ga", 0.8359, 0.6655, 0.9259], ["O", 0.5179, 0.2463, 0.7492], ["O", 0.5584, 0.9466, 0.782], ["Ga", 0.5517, 0.184, 0.6953], ["O", 0.0138, 0.3549, 0.6561], ["O", 0.7939, 0.9084, 0.7696], ["O", 0.9348, 0.7749, 0.9555], ["O", 0.2025, 0.0861, 0.5436], ["Zr", 0.3508, 0.1581, 0.7628], ["Ga", 0.3474, 0.6229, 0.5072], ["O", 0.1778, 0.793, 0.9], ["O", 0.2571, 0.7059, 0.4703], ["Ga", 0.2569, 0.0321, 0.6842]]}, "structure_after_r2scan": {"lattice_angstrom": [[10.99, 0.0, 0.0], [0.0, 10.99, 0.0], [0.0, 0.0, 32.443]], "sites_fractional": [["Si", 0.9654, 0.9794, 0.4242], ["Si", 0.2777, 0.261, 0.4197], ["Si", 0.9759, 0.4794, 0.4245], ["Si", 0.2803, 0.7685, 0.4246], ["Si", 0.4734, 0.987, 0.4234], ["Si", 0.7741, 0.2674, 0.4223], ["Si", 0.4618, 0.4822, 0.4239], ["Si", 0.7663, 0.7698, 0.4251], ["Ge", 0.1202, 0.3688, 0.384], ["Si", 0.3815, 0.1263, 0.3779], ["Ge", 0.1214, 0.8712, 0.3871], ["Si", 0.3751, 0.6284, 0.3799], ["Ge", 0.618, 0.374, 0.3862], ["Si", 0.8752, 0.1255, 0.3798], ["Ge", 0.6211, 0.8748, 0.3841], ["Si", 0.8777, 0.6295, 0.384], ["Si", 0.0007, 0.2478, 0.3381], ["Ge", 0.2462, 0.9986, 0.3396], ["Si", 0.0007, 0.7492, 0.34], ["Ge", 0.2462, 0.4992, 0.3391], ["Si", 0.5038, 0.2514, 0.3379], ["Ge", 0.7466, 0.9997, 0.3386], ["Si", 0.5017, 0.7498, 0.3385], ["Ge", 0.7492, 0.5023, 0.3409], ["Si", 0.1236, 0.1264, 0.2964], ["Si", 0.3764, 0.3736, 0.2964], ["Si", 0.1236, 0.6264, 0.2964], ["Si", 0.3764, 0.8736, 0.2964], ["Si", 0.6236, 0.1264, 0.2964], ["Si", 0.8764, 0.3736, 0.2964], ["Si", 0.6236, 0.6264, 0.2964], ["Si", 0.8764, 0.8736, 0.2964], ["Si", 0.9986, 0.0014, 0.255], ["Si", 0.2514, 0.2486, 0.255], ["Si", 0.9986, 0.5014, 0.255], ["Si", 0.2514, 0.7486, 0.255], ["Si", 0.4986, 0.0014, 0.255], ["Si", 0.7514, 0.2486, 0.255], ["Si", 0.4986, 0.5014, 0.255], ["Si", 0.7514, 0.7486, 0.255], ["Ge", 0.1236, 0.3736, 0.2127], ["Si", 0.3764, 0.1264, 0.2127], ["Ge", 0.1236, 0.8736, 0.2127], ["Si", 0.3764, 0.6264, 0.2127], ["Ge", 0.6236, 0.3736, 0.2127], ["Si", 0.8764, 0.1264, 0.2127], ["Ge", 0.6236, 0.8736, 0.2127], ["Si", 0.8764, 0.6264, 0.2127], ["Si", 0.9986, 0.2486, 0.1694], ["Ge", 0.2514, 0.0014, 0.1694], ["Si", 0.9986, 0.7486, 0.1694], ["Ge", 0.2514, 0.5014, 0.1694], ["Si", 0.4986, 0.2486, 0.1694], ["Ge", 0.7514, 0.0014, 0.1694], ["Si", 0.4986, 0.7486, 0.1694], ["Ge", 0.7514, 0.5014, 0.1694], ["Si", 0.1236, 0.1264, 0.127], ["Si", 0.3764, 0.3736, 0.127], ["Si", 0.1236, 0.6264, 0.127], ["Si", 0.3764, 0.8736, 0.127], ["Si", 0.6236, 0.1264, 0.127], ["Si", 0.8764, 0.3736, 0.127], ["Si", 0.6236, 0.6264, 0.127], ["Si", 0.8764, 0.8736, 0.127], ["Si", 0.99, 0.0047, 0.0856], ["Si", 0.2496, 0.249, 0.086], ["Si", 0.0052, 0.4981, 0.0839], ["Si", 0.2475, 0.748, 0.0839], ["Si", 0.4999, 0.9961, 0.0858], ["Si", 0.7544, 0.2502, 0.0856], ["Si", 0.5036, 0.5008, 0.0861], ["Si", 0.7523, 0.7536, 0.0836], ["Ge", 0.129, 0.3682, 0.039], ["Si", 0.3751, 0.1218, 0.0465], ["Ge", 0.105, 0.8712, 0.0441], ["Si", 0.3819, 0.623, 0.043], ["Ge", 0.6302, 0.3745, 0.0437], ["Si", 0.8739, 0.1322, 0.0402], ["Ge", 0.6213, 0.8785, 0.0387], ["Si", 0.8857, 0.6301, 0.0433], ["Si", 0.026, 0.2213, 0.9977], ["Ge", 0.2274, 0.0104, 0.0061], ["Si", 0.0077, 0.7381, 0.9952], ["Ge", 0.3017, 0.4589, 0.9995], ["Si", 0.4987, 0.2463, 0.0073], ["Ge", 0.7098, 0.0467, 0.9966], ["Si", 0.5245, 0.7221, 0.9998], ["Ge", 0.7491, 0.5187, 0.0011], ["O", 0.5269, 0.7186, 0.828], ["Zr", 0.5148, 0.3209, 0.6131], ["Zr", 0.5069, 0.97, 0.6106], ["O", 0.8863, 0.1154, 0.547], ["O", 0.1391, 0.1142, 0.64], ["Zr", 0.0065, 0.8365, 0.8741], ["Ga", 0.6635, 0.044, 0.7692], ["Ga", 0.7958, 0.0453, 0.6808], ["O", 0.3216, 0.8583, 0.812], ["O", 0.4818, 0.5437, 0.4704], ["O", 0.3636, 0.6558, 0.887], ["O", 0.8335, 0.1382, 0.6336], ["O", 0.5136, 0.4106, 0.816], ["O", 0.5808, 0.3334, 0.6727], ["O", 0.4057, 0.339, 0.9835], ["Zr", 0.271, 0.4788, 0.8842], ["O", 0.8353, 0.4585, 0.7114], ["Ga", 0.8222, 0.7532, 0.6827], ["Zr", 0.9817, 0.3411, 0.8986], ["O", 0.1812, 0.1512, 0.7225], ["O", 0.8703, 0.1867, 0.8783], ["O", 0.6736, 0.2874, 0.5717], ["Ga", 0.3334, 0.7816, 0.6351], ["O", 0.8561, 0.9388, 0.8643], ["Zr", 0.9859, 0.5257, 0.6662], ["Ga", 0.4146, 0.6335, 0.7084], ["O", 0.2071, 0.0572, 0.7996], ["O", 0.5271, 0.1318, 0.6394], ["O", 0.6374, 0.0395, 0.5686], ["Ga", 0.451, 0.9711, 0.832], ["O", 0.3432, 0.5343, 0.7491], ["O", 0.326, 0.3266, 0.628], ["Ga", 0.1376, 0.7315, 0.714], ["O", 0.5903, 0.1557, 0.9817], ["O", 0.9792, 0.1065, 0.7966], ["Zr", 0.2763, 0.7133, 0.9443], ["O", 0.4278, 0.1365, 0.822], ["O", 0.9864, 0.7239, 0.6905], ["O", 0.863, 0.8789, 0.4385], ["O", 0.1539, 0.3329, 0.5699], ["O", 0.8186, 0.512, 0.9511], ["Ga", 0.8969, 0.415, 0.7599], ["Ga", 0.5981, 0.6369, 0.4988], ["Zr", 0.6401, 0.764, 0.7737], ["O", 0.8455, 0.4219, 0.8626], ["O", 0.0363, 0.3266, 0.758], ["O", 0.9146, 0.6739, 0.8756], ["O", 0.4681, 0.6911, 0.5319], ["O", 0.1357, 0.675, 0.9819], ["O", 0.249, 0.5372, 0.8241], ["O", 0.7458, 0.1047, 0.8134], ["Ga", 0.8764, 0.5658, 0.835], ["O", 0.704, 0.7122, 0.4659], ["O", 0.0269, 0.2692, 0.4962], ["O", 0.1882, 0.7113, 0.7692], ["O", 0.6, 0.9388, 0.8654], ["O", 0.7664, 0.3498, 0.789], ["O", 0.3734, 0.8814, 0.4349], ["O", 0.3334, 0.6556, 0.5998], ["Ga", 0.0335, 0.163, 0.7462], ["O", 0.2849, 0.7144, 0.6838], ["Zr", 0.5256, 0.6206, 0.5933], ["O", 0.2219, 0.528, 0.5337], ["O", 0.7467, 0.0114, 0.945], ["Ga", 0.101, 0.1255, 0.8382], ["O", 0.6344, 0.2283, 0.8715], ["O", 0.1067, 0.2749, 0.8594], ["O", 0.3904, 0.076, 0.7084], ["O", 0.7519, 0.2022, 0.4673], ["Zr", 0.2533, 0.4806, 0.5973], ["O", 0.6721, 0.0973, 0.7157], ["O", 0.421, 0.2058, 0.5654], ["O", 0.1669, 0.9067, 0.7227], ["O", 0.5057, 0.586, 0.6649], ["O", 0.0283, 0.864, 0.8134], ["O", 0.6489, 0.4783, 0.6169], ["Zr", 0.6732, 0.5079, 0.6831], ["Zr", 0.5264, 0.7747, 0.8893], ["Zr", 0.2391, 0.1851, 0.5903], ["O", 0.5155, 0.0466, 0.4672], ["O", 0.9376, 0.1134, 0.7031], ["Ga", 0.8791, 0.9756, 0.8077], ["O", 0.2981, 0.5273, 0.9489], ["O", 0.4427, 0.4644, 0.5791], ["Zr", 0.0513, 0.4325, 0.5239], ["O", 0.6648, 0.5774, 0.5466], ["O", 0.9815, 0.529, 0.7932], ["O", 0.4597, 0.762, 0.9557], ["O", 0.1034, 0.0126, 0.8814], ["O", 0.6297, 0.6258, 0.9887], ["Ga", 0.7753, 0.2681, 0.8394], ["O", 0.581, 0.4885, 0.7414], ["O", 0.126, 0.1196, 0.9831], ["O", 0.9716, 0.2823, 0.9569], ["O", 0.0267, 0.5171, 0.4696], ["O", 0.281, 0.3275, 0.7744], ["O", 0.68, 0.7174, 0.9076], ["O", 0.3696, 0.3339, 0.8841], ["Ga", 0.8888, 0.1649, 0.4956], ["O", 0.7367, 0.6137, 0.8053], ["O", 0.0022, 0.0505, 0.4681], ["O", 0.7678, 0.8958, 0.6626], ["Ga", 0.4411, 0.3982, 0.7619], ["Zr", 0.5044, 0.0874, 0.5271], ["O", 0.0976, 0.4795, 0.9009], ["Ga", 0.4843, 0.2714, 0.8512], ["O", 0.3215, 0.9484, 0.638], ["Ga", 0.1344, 0.1353, 0.4938], ["O", 0.3625, 0.3761, 0.4349], ["O", 0.263, 0.9207, 0.9609], ["Ga", 0.176, 0.89, 0.7821], ["O", 0.8141, 0.6081, 0.6511], ["Ga", 0.7449, 0.4453, 0.5698], ["Ga", 0.7662, 0.1458, 0.5817], ["O", 0.1102, 0.5561, 0.6227], ["Ga", 0.6529, 0.4742, 0.7922], ["O", 0.1112, 0.5393, 0.7142], ["Ga", 0.9908, 0.1898, 0.6532], ["O", 0.4238, 0.96, 0.5565], ["O", 0.2545, 0.1774, 0.46], ["O", 0.901, 0.4468, 0.5544], ["O", 0.4699, 0.7272, 0.7514], ["O", 0.8652, 0.3815, 0.4326], ["Ga", 0.24, 0.9532, 0.9053], ["O", 0.5132, 0.794, 0.6227], ["O", 0.7032, 0.6947, 0.7197], ["Zr", 0.357, 0.6812, 0.8026], ["O", 0.3902, 0.9295, 0.8861], ["Zr", 0.1591, 0.4768, 0.7697], ["Zr", 0.7269, 0.0585, 0.8873], ["Ga", 0.8235, 0.6608, 0.9262], ["O", 0.4944, 0.2442, 0.7482], ["O", 0.5414, 0.9402, 0.7821], ["Ga", 0.5317, 0.1798, 0.6958], ["O", 0.9898, 0.3506, 0.6531], ["O", 0.7766, 0.9013, 0.7702], ["O", 0.9293, 0.7719, 0.9532], ["O", 0.1904, 0.0899, 0.5426], ["Zr", 0.3289, 0.1541, 0.763], ["Ga", 0.3341, 0.622, 0.5066], ["O", 0.1649, 0.7908, 0.9015], ["O", 0.2495, 0.7024, 0.4678], ["Ga", 0.236, 0.0275, 0.6849]]}, "definitions": "The barrier for holes is the channel's valence edge less the insulator's, and that for electrons is the insulator's conduction edge less the channel's. By our own rule, the glass's valence edge passes over one filled level for every 20 anions, which in oxides usually puts it 0.2 to 0.7 eV under the highest, and with nitrogen can put it further. Its conduction edge passes over up to as many empty levels that are spread over fewer than ten atoms.", "run_times": ["r²SCAN and HSE06 on the channel's crystal in our DFT code (8 atoms): 120 s on 16 vCPUs (Intel Xeon).", "melt, quench and vibrations of the glass with PET-MAD, 6 runs (108 atoms): 845 to 2,530 s each on 4 vCPUs (AMD EPYC, Intel Xeon).", "r²SCAN relaxation of the glass in our DFT code, 6 runs (108 atoms): 100 to 278 s each on 16 vCPUs (AMD EPYC, Intel Xeon).", "levels of the glass in our DFT code, once with HSE06 and twice with dielectric-dependent PBE0, 6 runs (108 atoms): 224 to 487 s each on 16 vCPUs (AMD EPYC, Intel Xeon).", "melt and quench of the insulator on the channel with PET-MAD, 10 runs (231 atoms): 734 to 1,105 s each on 16 vCPUs (AMD EPYC, Intel Xeon).", "r²SCAN relaxation of the stack in our DFT code, 10 runs (231 atoms): 172 to 431 s each on 16 vCPUs (Intel Xeon)."]}